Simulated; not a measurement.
{"series": "A molecule breaks one of a surface atom's bonds (the etchant: H₂O; the surface: Si₀.₅Ge₀.₅(100)-(2×1), with one H on each dimer atom; the site: 1; the bond: to *Ge (a back bond); the atom's end groups: (OH)₃; the atom's bonds to the solid: 1; the earlier steps: 2 × H₂O)", "what_changes": "the proton's relay", "about": "These values are gathered from the members' own records, and the series may have further members that aren't given here. A pair of members is compared in the methods that have both. The methods disagree on it if two put it in opposite orders, each by more than any stated margin, and it's otherwise too close to tell if one is within that margin. Signs are counted likewise. A percentage is null where the mean size is within the margin. Agreement between methods doesn't show that they're right.", "quantities": [{"quantity": "the barrier from the lowest earlier minimum on the surface to the saddle, in eV", "methods_and_checks": ["Plane-wave PAW DFT on slabs in the DFT code, with no zero-point terms. A learned potential proposed the structures, r²SCAN+rVV10 converged them, and any other method is a single point on those. Where 17 saddles from the same search were set against experiments, mostly for small molecules on silicon and metals, r²SCAN+rVV10's energy from the gas was off by 0.38 eV on average (70% of their mean size), and too low in 16. Against seven measured activation energies of eliminations from silanes, halodisilanes and germanes in the gas, r²SCAN+rVV10 with zero-point terms was off by 0.18 eV on average (8%), and missed our mark on the changes between like reactions (0.28 eV off, or about 100% of their mean size). On those molecules ωB97M-V (7%) and CCSD(T) (5%) met our marks. The highest step of one atom's removal didn't predict the measured activation energies of eight whole etches of Si and SiO₂, and missed our mark. Three of those, all by halogens or their atoms, had a stage for which no path to a stable product was found, and the other five were off by 0.8 eV on average (about 80%). RPBE has no dispersion term, so can put a state that dispersion binds, as it does a large adsorbed molecule, far too high. The methods' agreement is therefore also counted without it. A value “on a cluster” is a hybrid's on the slab, corrected to the named method on a cluster that is cut from it, and so isn't independent of that hybrid's."], "members": [{"member": "H₂O", "note": "Its own record lists a doubt. Earlier steps left its group in a pit, and the value includes the relief of any strain there.", "r²SCAN+rVV10": 1.7, "CCSD(T) on a cluster": 2.04, "HSE06-D3(BJ)": 1.77, "rev-vdW-DF2": 1.7, "RPBE": 1.77, "ωB97M-V": 1.97}, {"member": "none", "note": "Its own record lists a doubt. Earlier steps left its group in a pit, and the value includes the relief of any strain there.", "r²SCAN+rVV10": 1.63, "CCSD(T) on a cluster": 1.91, "HSE06-D3(BJ)": 1.65, "rev-vdW-DF2": 1.6, "RPBE": 1.57, "ωB97M-V": 1.86}], "agreement": {"margin": 0.03, "all methods but CCSD(T) on a cluster and RPBE": {"on_each_member's_sign": {"agree": 2, "disagree": 0}, "on_each_pair's_order": {"agree": 1, "disagree": 0}}, "all methods": {"on_each_member's_sign": {"agree": 2, "disagree": 0}, "on_each_pair's_order": {"agree": 1, "disagree": 0}}, "HSE06-D3(BJ) against r²SCAN+rVV10": {"on_each_member's_sign": {"agree": 2, "disagree": 0}, "on_each_pair's_order": {"agree": 1, "disagree": 0}, "mean_difference": 0.045, "mean_absolute_difference_as_percent_of_the_mean_size": 2.7, "mean_absolute_difference_in_changes_between_members_as_percent_of_their_mean_size": 71.4}, "rev-vdW-DF2 against r²SCAN+rVV10": {"on_each_member's_sign": {"agree": 2, "disagree": 0}, "on_each_pair's_order": {"agree": 1, "disagree": 0}, "mean_difference": -0.015, "mean_absolute_difference_as_percent_of_the_mean_size": 0.9, "mean_absolute_difference_in_changes_between_members_as_percent_of_their_mean_size": 42.9}, "ωB97M-V against r²SCAN+rVV10": {"on_each_member's_sign": {"agree": 2, "disagree": 0}, "on_each_pair's_order": {"agree": 1, "disagree": 0}, "mean_difference": 0.25, "mean_absolute_difference_as_percent_of_the_mean_size": 15.0, "mean_absolute_difference_in_changes_between_members_as_percent_of_their_mean_size": 57.1}, "CCSD(T) on a cluster against r²SCAN+rVV10": {"on_each_member's_sign": {"agree": 2, "disagree": 0}, "on_each_pair's_order": {"agree": 1, "disagree": 0}, "mean_difference": 0.31, "mean_absolute_difference_as_percent_of_the_mean_size": 18.6, "mean_absolute_difference_in_changes_between_members_as_percent_of_their_mean_size": 85.7}, "RPBE against r²SCAN+rVV10": {"on_each_member's_sign": {"agree": 2, "disagree": 0}, "on_each_pair's_order": {"agree": 1, "disagree": 0}, "mean_difference": 0.005, "mean_absolute_difference_as_percent_of_the_mean_size": 3.9, "mean_absolute_difference_in_changes_between_members_as_percent_of_their_mean_size": 185.7}}}, {"quantity": "the largest rise on the whole way from the reactants to the products, any desorption included, in eV", "methods_and_checks": ["Plane-wave PAW DFT on slabs in the DFT code, with no zero-point terms. A learned potential proposed the structures, r²SCAN+rVV10 converged them, and any other method is a single point on those. Where 17 saddles from the same search were set against experiments, mostly for small molecules on silicon and metals, r²SCAN+rVV10's energy from the gas was off by 0.38 eV on average (70% of their mean size), and too low in 16. Against seven measured activation energies of eliminations from silanes, halodisilanes and germanes in the gas, r²SCAN+rVV10 with zero-point terms was off by 0.18 eV on average (8%), and missed our mark on the changes between like reactions (0.28 eV off, or about 100% of their mean size). On those molecules ωB97M-V (7%) and CCSD(T) (5%) met our marks. The highest step of one atom's removal didn't predict the measured activation energies of eight whole etches of Si and SiO₂, and missed our mark. Three of those, all by halogens or their atoms, had a stage for which no path to a stable product was found, and the other five were off by 0.8 eV on average (about 80%). RPBE has no dispersion term, so can put a state that dispersion binds, as it does a large adsorbed molecule, far too high. The methods' agreement is therefore also counted without it. A value “on a cluster” is a hybrid's on the slab, corrected to the named method on a cluster that is cut from it, and so isn't independent of that hybrid's."], "members": [{"member": "H₂O", "note": "Its own record lists a doubt. Earlier steps left its group in a pit, and the value includes the relief of any strain there.", "r²SCAN+rVV10": 1.7, "CCSD(T) on a cluster": 2.04, "HSE06-D3(BJ)": 1.77, "rev-vdW-DF2": 1.7, "RPBE": 1.77, "ωB97M-V": 1.97}, {"member": "none", "note": "Its own record lists a doubt. Earlier steps left its group in a pit, and the value includes the relief of any strain there.", "r²SCAN+rVV10": 1.63, "CCSD(T) on a cluster": 1.91, "HSE06-D3(BJ)": 1.65, "rev-vdW-DF2": 1.6, "RPBE": 1.57, "ωB97M-V": 1.86}], "agreement": {"margin": 0.03, "all methods but CCSD(T) on a cluster and RPBE": {"on_each_member's_sign": {"agree": 2, "disagree": 0}, "on_each_pair's_order": {"agree": 1, "disagree": 0}}, "all methods": {"on_each_member's_sign": {"agree": 2, "disagree": 0}, "on_each_pair's_order": {"agree": 1, "disagree": 0}}, "HSE06-D3(BJ) against r²SCAN+rVV10": {"on_each_member's_sign": {"agree": 2, "disagree": 0}, "on_each_pair's_order": {"agree": 1, "disagree": 0}, "mean_difference": 0.045, "mean_absolute_difference_as_percent_of_the_mean_size": 2.7, "mean_absolute_difference_in_changes_between_members_as_percent_of_their_mean_size": 71.4}, "rev-vdW-DF2 against r²SCAN+rVV10": {"on_each_member's_sign": {"agree": 2, "disagree": 0}, "on_each_pair's_order": {"agree": 1, "disagree": 0}, "mean_difference": -0.015, "mean_absolute_difference_as_percent_of_the_mean_size": 0.9, "mean_absolute_difference_in_changes_between_members_as_percent_of_their_mean_size": 42.9}, "ωB97M-V against r²SCAN+rVV10": {"on_each_member's_sign": {"agree": 2, "disagree": 0}, "on_each_pair's_order": {"agree": 1, "disagree": 0}, "mean_difference": 0.25, "mean_absolute_difference_as_percent_of_the_mean_size": 15.0, "mean_absolute_difference_in_changes_between_members_as_percent_of_their_mean_size": 57.1}, "CCSD(T) on a cluster against r²SCAN+rVV10": {"on_each_member's_sign": {"agree": 2, "disagree": 0}, "on_each_pair's_order": {"agree": 1, "disagree": 0}, "mean_difference": 0.31, "mean_absolute_difference_as_percent_of_the_mean_size": 18.6, "mean_absolute_difference_in_changes_between_members_as_percent_of_their_mean_size": 85.7}, "RPBE against r²SCAN+rVV10": {"on_each_member's_sign": {"agree": 2, "disagree": 0}, "on_each_pair's_order": {"agree": 1, "disagree": 0}, "mean_difference": 0.005, "mean_absolute_difference_as_percent_of_the_mean_size": 3.9, "mean_absolute_difference_in_changes_between_members_as_percent_of_their_mean_size": 185.7}}}, {"quantity": "the saddle's energy from the gas, in eV", "methods_and_checks": ["Plane-wave PAW DFT on slabs in the DFT code, with no zero-point terms. A learned potential proposed the structures, r²SCAN+rVV10 converged them, and any other method is a single point on those. Where 17 saddles from the same search were set against experiments, mostly for small molecules on silicon and metals, r²SCAN+rVV10's energy from the gas was off by 0.38 eV on average (70% of their mean size), and too low in 16. Against seven measured activation energies of eliminations from silanes, halodisilanes and germanes in the gas, r²SCAN+rVV10 with zero-point terms was off by 0.18 eV on average (8%), and missed our mark on the changes between like reactions (0.28 eV off, or about 100% of their mean size). On those molecules ωB97M-V (7%) and CCSD(T) (5%) met our marks. The highest step of one atom's removal didn't predict the measured activation energies of eight whole etches of Si and SiO₂, and missed our mark. Three of those, all by halogens or their atoms, had a stage for which no path to a stable product was found, and the other five were off by 0.8 eV on average (about 80%). RPBE has no dispersion term, so can put a state that dispersion binds, as it does a large adsorbed molecule, far too high. The methods' agreement is therefore also counted without it. A value “on a cluster” is a hybrid's on the slab, corrected to the named method on a cluster that is cut from it, and so isn't independent of that hybrid's."], "members": [{"member": "H₂O", "note": "Its own record lists a doubt. Earlier steps left its group in a pit, and the value includes the relief of any strain there.", "r²SCAN+rVV10": 0.69, "CCSD(T) on a cluster": 1.13, "HSE06-D3(BJ)": 0.8, "rev-vdW-DF2": 0.73, "RPBE": 1.25, "ωB97M-V": 1.05}, {"member": "none", "note": "Its own record lists a doubt. Earlier steps left its group in a pit, and the value includes the relief of any strain there.", "r²SCAN+rVV10": 1.14, "CCSD(T) on a cluster": 1.48, "HSE06-D3(BJ)": 1.21, "rev-vdW-DF2": 1.16, "RPBE": 1.39, "ωB97M-V": 1.42}], "agreement": {"margin": 0.03, "all methods but CCSD(T) on a cluster and RPBE": {"on_each_member's_sign": {"agree": 2, "disagree": 0}, "on_each_pair's_order": {"agree": 1, "disagree": 0}}, "all methods": {"on_each_member's_sign": {"agree": 2, "disagree": 0}, "on_each_pair's_order": {"agree": 1, "disagree": 0}}, "HSE06-D3(BJ) against r²SCAN+rVV10": {"on_each_member's_sign": {"agree": 2, "disagree": 0}, "on_each_pair's_order": {"agree": 1, "disagree": 0}, "mean_difference": 0.09, "mean_absolute_difference_as_percent_of_the_mean_size": 9.8, "mean_absolute_difference_in_changes_between_members_as_percent_of_their_mean_size": 8.9}, "rev-vdW-DF2 against r²SCAN+rVV10": {"on_each_member's_sign": {"agree": 2, "disagree": 0}, "on_each_pair's_order": {"agree": 1, "disagree": 0}, "mean_difference": 0.03, "mean_absolute_difference_as_percent_of_the_mean_size": 3.3, "mean_absolute_difference_in_changes_between_members_as_percent_of_their_mean_size": 4.4}, "ωB97M-V against r²SCAN+rVV10": {"on_each_member's_sign": {"agree": 2, "disagree": 0}, "on_each_pair's_order": {"agree": 1, "disagree": 0}, "mean_difference": 0.32, "mean_absolute_difference_as_percent_of_the_mean_size": 35.0, "mean_absolute_difference_in_changes_between_members_as_percent_of_their_mean_size": 17.8}, "CCSD(T) on a cluster against r²SCAN+rVV10": {"on_each_member's_sign": {"agree": 2, "disagree": 0}, "on_each_pair's_order": {"agree": 1, "disagree": 0}, "mean_difference": 0.39, "mean_absolute_difference_as_percent_of_the_mean_size": 42.6, "mean_absolute_difference_in_changes_between_members_as_percent_of_their_mean_size": 22.2}, "RPBE against r²SCAN+rVV10": {"on_each_member's_sign": {"agree": 2, "disagree": 0}, "on_each_pair's_order": {"agree": 1, "disagree": 0}, "mean_difference": 0.405, "mean_absolute_difference_as_percent_of_the_mean_size": 44.3, "mean_absolute_difference_in_changes_between_members_as_percent_of_their_mean_size": 68.9}}}, {"quantity": "the adsorption energy, in eV", "methods_and_checks": ["Plane-wave PAW DFT on slabs in the DFT code, with no zero-point terms. A learned potential proposed the structures, r²SCAN+rVV10 converged them, and any other method is a single point on those. Where 17 saddles from the same search were set against experiments, mostly for small molecules on silicon and metals, r²SCAN+rVV10's energy from the gas was off by 0.38 eV on average (70% of their mean size), and too low in 16. Against seven measured activation energies of eliminations from silanes, halodisilanes and germanes in the gas, r²SCAN+rVV10 with zero-point terms was off by 0.18 eV on average (8%), and missed our mark on the changes between like reactions (0.28 eV off, or about 100% of their mean size). On those molecules ωB97M-V (7%) and CCSD(T) (5%) met our marks. The highest step of one atom's removal didn't predict the measured activation energies of eight whole etches of Si and SiO₂, and missed our mark. Three of those, all by halogens or their atoms, had a stage for which no path to a stable product was found, and the other five were off by 0.8 eV on average (about 80%). RPBE has no dispersion term, so can put a state that dispersion binds, as it does a large adsorbed molecule, far too high. The methods' agreement is therefore also counted without it. A value “on a cluster” is a hybrid's on the slab, corrected to the named method on a cluster that is cut from it, and so isn't independent of that hybrid's."], "members": [{"member": "H₂O", "note": "Its own record lists a doubt. Earlier steps left its group in a pit, and the value includes the relief of any strain there.", "r²SCAN+rVV10": -1.01, "CCSD(T) on a cluster": -0.92, "HSE06-D3(BJ)": -0.97, "rev-vdW-DF2": -0.97, "RPBE": -0.52, "ωB97M-V": -0.92}, {"member": "none", "note": "Its own record lists a doubt. Earlier steps left its group in a pit, and the value includes the relief of any strain there.", "r²SCAN+rVV10": -0.48, "CCSD(T) on a cluster": -0.43, "HSE06-D3(BJ)": -0.44, "rev-vdW-DF2": -0.43, "RPBE": -0.18, "ωB97M-V": -0.44}], "agreement": {"margin": 0.03, "all methods but CCSD(T) on a cluster and RPBE": {"on_each_member's_sign": {"agree": 2, "disagree": 0}, "on_each_pair's_order": {"agree": 1, "disagree": 0}}, "all methods": {"on_each_member's_sign": {"agree": 2, "disagree": 0}, "on_each_pair's_order": {"agree": 1, "disagree": 0}}, "HSE06-D3(BJ) against r²SCAN+rVV10": {"on_each_member's_sign": {"agree": 2, "disagree": 0}, "on_each_pair's_order": {"agree": 1, "disagree": 0}, "mean_difference": 0.04, "mean_absolute_difference_as_percent_of_the_mean_size": 5.4, "mean_absolute_difference_in_changes_between_members_as_percent_of_their_mean_size": 0.0}, "rev-vdW-DF2 against r²SCAN+rVV10": {"on_each_member's_sign": {"agree": 2, "disagree": 0}, "on_each_pair's_order": {"agree": 1, "disagree": 0}, "mean_difference": 0.045, "mean_absolute_difference_as_percent_of_the_mean_size": 6.0, "mean_absolute_difference_in_changes_between_members_as_percent_of_their_mean_size": 1.9}, "ωB97M-V against r²SCAN+rVV10": {"on_each_member's_sign": {"agree": 2, "disagree": 0}, "on_each_pair's_order": {"agree": 1, "disagree": 0}, "mean_difference": 0.065, "mean_absolute_difference_as_percent_of_the_mean_size": 8.7, "mean_absolute_difference_in_changes_between_members_as_percent_of_their_mean_size": 9.4}, "CCSD(T) on a cluster against r²SCAN+rVV10": {"on_each_member's_sign": {"agree": 2, "disagree": 0}, "on_each_pair's_order": {"agree": 1, "disagree": 0}, "mean_difference": 0.07, "mean_absolute_difference_as_percent_of_the_mean_size": 9.4, "mean_absolute_difference_in_changes_between_members_as_percent_of_their_mean_size": 7.5}, "RPBE against r²SCAN+rVV10": {"on_each_member's_sign": {"agree": 2, "disagree": 0}, "on_each_pair's_order": {"agree": 1, "disagree": 0}, "mean_difference": 0.395, "mean_absolute_difference_as_percent_of_the_mean_size": 53.0, "mean_absolute_difference_in_changes_between_members_as_percent_of_their_mean_size": 35.8}}}, {"quantity": "the reaction energy, in eV", "methods_and_checks": ["Plane-wave PAW DFT on slabs in the DFT code, with no zero-point terms. A learned potential proposed the structures, r²SCAN+rVV10 converged them, and any other method is a single point on those. Where 17 saddles from the same search were set against experiments, mostly for small molecules on silicon and metals, r²SCAN+rVV10's energy from the gas was off by 0.38 eV on average (70% of their mean size), and too low in 16. Against seven measured activation energies of eliminations from silanes, halodisilanes and germanes in the gas, r²SCAN+rVV10 with zero-point terms was off by 0.18 eV on average (8%), and missed our mark on the changes between like reactions (0.28 eV off, or about 100% of their mean size). On those molecules ωB97M-V (7%) and CCSD(T) (5%) met our marks. The highest step of one atom's removal didn't predict the measured activation energies of eight whole etches of Si and SiO₂, and missed our mark. Three of those, all by halogens or their atoms, had a stage for which no path to a stable product was found, and the other five were off by 0.8 eV on average (about 80%). RPBE has no dispersion term, so can put a state that dispersion binds, as it does a large adsorbed molecule, far too high. The methods' agreement is therefore also counted without it. A value “on a cluster” is a hybrid's on the slab, corrected to the named method on a cluster that is cut from it, and so isn't independent of that hybrid's. A relay comes back unchanged, so it can't change this energy. Any differences here only show which forms of the surface and the product each case's search found."], "members": [{"member": "H₂O", "note": "Its own record lists a doubt. Earlier steps left its group in a pit, and the value includes the relief of any strain there.", "r²SCAN+rVV10": 0.24, "CCSD(T) on a cluster": 0.22, "HSE06-D3(BJ)": 0.39, "rev-vdW-DF2": 0.33, "RPBE": -0.36, "ωB97M-V": 0.26}, {"member": "none", "note": "Its own record lists a doubt. Earlier steps left its group in a pit, and the value includes the relief of any strain there.", "r²SCAN+rVV10": 0.24, "CCSD(T) on a cluster": 0.22, "HSE06-D3(BJ)": 0.39, "rev-vdW-DF2": 0.33, "RPBE": -0.36, "ωB97M-V": 0.26}], "agreement": {"margin": 0.03, "all methods but CCSD(T) on a cluster and RPBE": {"on_each_member's_sign": {"agree": 2, "disagree": 0}, "on_each_pair's_order": {"agree": 0, "disagree": 0, "too_close_to_tell": 1}}, "all methods": {"on_each_member's_sign": {"agree": 0, "disagree": 2}, "on_each_pair's_order": {"agree": 0, "disagree": 0, "too_close_to_tell": 1}}, "HSE06-D3(BJ) against r²SCAN+rVV10": {"on_each_member's_sign": {"agree": 2, "disagree": 0}, "on_each_pair's_order": {"agree": 0, "disagree": 0, "too_close_to_tell": 1}, "mean_difference": 0.15, "mean_absolute_difference_as_percent_of_the_mean_size": 62.5, "mean_absolute_difference_in_changes_between_members_as_percent_of_their_mean_size": null}, "rev-vdW-DF2 against r²SCAN+rVV10": {"on_each_member's_sign": {"agree": 2, "disagree": 0}, "on_each_pair's_order": {"agree": 0, "disagree": 0, "too_close_to_tell": 1}, "mean_difference": 0.09, "mean_absolute_difference_as_percent_of_the_mean_size": 37.5, "mean_absolute_difference_in_changes_between_members_as_percent_of_their_mean_size": null}, "ωB97M-V against r²SCAN+rVV10": {"on_each_member's_sign": {"agree": 2, "disagree": 0}, "on_each_pair's_order": {"agree": 0, "disagree": 0, "too_close_to_tell": 1}, "mean_difference": 0.02, "mean_absolute_difference_as_percent_of_the_mean_size": 8.3, "mean_absolute_difference_in_changes_between_members_as_percent_of_their_mean_size": null}, "CCSD(T) on a cluster against r²SCAN+rVV10": {"on_each_member's_sign": {"agree": 2, "disagree": 0}, "on_each_pair's_order": {"agree": 0, "disagree": 0, "too_close_to_tell": 1}, "mean_difference": -0.02, "mean_absolute_difference_as_percent_of_the_mean_size": 8.3, "mean_absolute_difference_in_changes_between_members_as_percent_of_their_mean_size": null}, "RPBE against r²SCAN+rVV10": {"on_each_member's_sign": {"agree": 0, "disagree": 2}, "on_each_pair's_order": {"agree": 0, "disagree": 0, "too_close_to_tell": 1}, "mean_difference": -0.6, "mean_absolute_difference_as_percent_of_the_mean_size": 250.0, "mean_absolute_difference_in_changes_between_members_as_percent_of_their_mean_size": null}}}]}